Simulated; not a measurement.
{"formula": "ZrCuSi", "space_group": "I4/mmm", "property": "plasma frequency and Fermi velocity", "method": {"name": "r²SCAN", "program": "The DFT code and BoltzTraP2 26.3.1", "known_error": "In our tests on 28 metals, its plasma frequencies missed the measured ones by 13% in the median and were mostly too high, most of all in the magnets Fe and FeSn, at 1.7 and 2.6 times the measured."}, "notes": ["BoltzTraP2 interpolated the bands from 212 irreducible k-points. The sums over the Fermi surface are at 300 K, without spin–orbit coupling. The plasma frequency is Drude's, unscreened. All electrons are taken to have one mean free path λ, which isn't calculated. Correlations that make electrons heavier are left out."], "caution": "The crystal's structure or ground state is in some doubt; see the notes after the results.", "values": {"plasma_frequency_eV": 4.15, "rms_fermi_velocity_1e5_m_per_s": 5.75, "resistivity_times_mean_free_path_1e-16_ohm_m2": 16.9, "lowest_plasma_frequency_eV": 3.96, "highest_plasma_frequency_eV": 4.25, "resistivity_times_mean_free_path_along_best_axis_1e-16_ohm_m2": 16.2, "resistivity_times_mean_free_path_along_worst_axis_1e-16_ohm_m2": 18.6}, "structure": {"cell": {"a": 3.748, "c": 13.313}, "sites": [["Zr", "4e", 0, 0, 0.1704], ["Cu", "4c", 0, 0.5, 0], ["Si", "4e", 0, 0, 0.3794]], "relaxed_in": "r²SCAN", "starting_structure": "a calculated one from the Alexandria database"}, "ground_state": {"method": "r²SCAN", "program": "dft", "energy_above_hull_meV_per_atom": 5, "magnetic_order": "none"}, "notes_on_the_results": {"notes": ["The plasma frequency is 4.25 eV in the ab plane and 3.96 along c, with a root mean square of 4.15. On their own k-mesh, these sums have 0.31 states per eV and atom at the Fermi level.", "The resistivity times λ is 16.2 × 10⁻¹⁶ Ω m² in the ab plane and 18.6 along c, with a harmonic mean of 16.9.", "The remaining notes are on the crystal's structure and ground state.", "The crystal lies 5 meV per atom above another structure of this formula, one from the Materials Project in space group Pnma."]}, "run_times": {"this_property": ["r²SCAN single point with band energies, 3 runs (6 atoms, 512 k-points): from 9 s (bands at 87 k-points) to 26 s (bands at 320 k-points) on 4 vCPUs (AMD EPYC), summing to 53 s.", "BoltzTraP2, band interpolation and Boltzmann transport, 2 runs (6 atoms, 3 bands): 4 s (87 irreducible k-points) and 4 s (212 irreducible k-points) on 4 vCPUs (Intel Xeon).", "Together these used 4.1 vCPU-minutes."]}}